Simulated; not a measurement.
{"material": "amorphous Y₅₁Zr₂₉Lu₁₂Ti₈ oxide", "nominal_atomic_percent": {"Lu": 4.47, "O": 62.76, "Ti": 2.98, "Y": 18.99, "Zr": 10.8}, "how_its_cells_were_made": "The learned potential PET-MAD-S 1.6 cooled 6 melts of about 102 atoms (starting temperature 4000 to 4300 K) at 91 to 270 K/ps, with its pressure corrected to DFT's, to 45% of their starting temperature, and then to 300 K in a few ps. VASP, in r²SCAN+rVV10 without spin, then relaxed each glass's atoms and volume at 0 K. Springs kept the hot anions from pairing. So fast a quench leaves more disorder than a real glass has, and the composition may really crystallise or unmix.", "cell": "Number 5 of 6. One cell's values scatter about the glass's.", "atoms_in_the_cell": {"Lu": 5, "O": 64, "Ti": 3, "Y": 19, "Zr": 11}, "structure": {"method": "A learned potential's quench, last relaxed in r²SCAN+rVV10 by our DFT code.", "cubic_cell_side_angstrom": 11.011, "positions_angstrom": {"Lu": [[5.0, 3.58, 5.52], [3.03, 0.56, 10.92], [4.64, 8.92, 9.84], [9.83, 6.53, 9.1], [3.4, 3.46, 8.69]], "O": [[3.39, 10.46, 8.74], [3.77, 4.52, 1.9], [5.96, 7.34, 10.53], [6.52, 2.08, 5.49], [2.95, 9.33, 0.3], [2.48, 10.21, 2.87], [1.22, 4.57, 3.88], [0.68, 7.66, 9.24], [1.39, 1.62, 1.08], [7.79, 7.32, 4.87], [4.02, 7.06, 1.41], [4.96, 9.44, 2.49], [9.48, 8.15, 10.71], [6.86, 2.91, 8.91], [4.82, 7.52, 4.95], [8.38, 9.94, 5.82], [3.7, 2.21, 4.32], [9.56, 1.44, 8.0], [3.6, 5.31, 5.35], [6.69, 4.44, 6.75], [9.18, 6.68, 2.41], [3.88, 1.46, 1.79], [5.73, 10.37, 4.85], [10.5, 6.23, 7.07], [3.18, 10.85, 5.3], [5.96, 4.58, 0.02], [7.8, 9.55, 2.95], [1.5, 2.49, 9.13], [9.14, 1.69, 5.62], [2.69, 4.76, 10.41], [10.03, 2.49, 10.38], [0.95, 6.68, 0.49], [8.4, 5.48, 10.39], [5.64, 4.46, 3.69], [2.31, 8.07, 6.66], [10.82, 10.16, 4.54], [0.69, 3.16, 6.38], [9.33, 0.28, 0.96], [5.22, 10.73, 10.89], [9.98, 9.75, 8.01], [0.23, 7.27, 4.52], [1.13, 1.61, 4.02], [10.65, 3.81, 1.86], [0.65, 10.13, 10.38], [0.2, 4.89, 9.4], [8.93, 4.12, 7.88], [5.44, 8.81, 7.74], [7.73, 3.68, 2.04], [2.55, 7.46, 3.29], [2.35, 5.4, 7.81], [6.59, 0.6, 7.71], [6.21, 1.0, 2.73], [9.45, 1.55, 3.02], [7.84, 6.95, 8.18], [4.93, 5.24, 8.7], [6.21, 6.89, 2.67], [3.35, 7.22, 9.47], [9.15, 4.64, 4.74], [4.35, 2.07, 9.99], [7.16, 1.74, 0.33], [3.74, 2.27, 6.94], [1.06, 0.16, 6.82], [7.62, 10.38, 9.84], [0.04, 8.87, 1.97]], "Ti": [[3.32, 8.71, 1.94], [0.23, 8.42, 0.19], [1.79, 6.15, 9.4]], "Y": [[2.4, 2.94, 2.72], [5.65, 3.02, 1.66], [0.83, 3.54, 0.04], [1.46, 9.48, 8.29], [4.14, 6.84, 7.06], [7.09, 10.63, 1.16], [9.5, 8.45, 3.9], [10.45, 3.07, 4.26], [8.53, 5.84, 6.37], [1.21, 5.7, 5.85], [0.37, 6.16, 2.56], [7.67, 9.19, 7.91], [4.72, 10.75, 6.87], [7.68, 5.33, 3.39], [7.65, 0.6, 4.32], [1.77, 8.98, 4.72], [7.8, 7.03, 0.67], [9.76, 0.16, 9.86], [0.21, 0.13, 2.39]], "Zr": [[4.29, 6.05, 3.36], [10.74, 3.14, 8.23], [10.06, 10.99, 6.38], [6.93, 4.92, 9.07], [2.14, 1.6, 5.8], [7.7, 2.49, 7.06], [4.44, 5.83, 10.91], [6.27, 8.49, 4.05], [9.04, 2.45, 1.21], [6.17, 1.14, 9.67], [4.3, 0.28, 3.45]]}}, "density": {"method": "The volume that VASP's r²SCAN+rVV10 gave after the learned potential's quench.", "known_error": "It was 4% from the measured density (root mean square) in 45 oxide glasses and dense films.", "g_per_cm3": 5.89}, "thermal_conductivity": {"method": "Calculated by the harmonic theory of Allen and Feldman, in r²SCAN+rVV10 without spin, by our plane-wave PAW DFT code. That relaxed the cell's atoms again at its volume, to 0.003 eV/Å, and found its force constants by perturbation theory, at 500 eV and Γ. They were interpolated to 4×4×4 wavevectors, with the long-ranged forces of the Born charges. A mode's diffusivity sums its couplings to the others by the heat flux, and we gave that sum's delta function a Gaussian's standard deviation of 1.1 meV, which is four spacings of the lower half of the modes. The modes have Bose–Einstein statistics, and the structure is frozen at every temperature. Anharmonicity, the long free paths of sound waves, any electrons' heat and a film's interfaces are left out.", "known_error": "It usually reads low, and it failed its check on films. For about 55 bulk oxide glasses at room temperature, it gave a median 0.8 of the measured value, and 0.65 to 1.1 for eight in ten. About a quarter of those were measured as diffusivities, which we multiplied by our own heat capacities. For 19 oxide and nitride films the median was 0.8 too, but that range was 0.5 to 1.6, and it predicted the changes between one laboratory's films no better than assuming none. In–Zn and In–Ga–Zn oxides read 0.45 to 0.75, and no oxide of Hf or Zr could be checked. Other temperatures are nearly unchecked, and the cold values can be much lower still, as Si₃N₄'s was at 100 K.", "at_300_k_w_per_m_k": 0.92, "along_x_y_and_z_at_300_k_w_per_m_k": [0.946, 0.84, 0.976], "by_temperature_w_per_m_k": {"100 K": 0.459, "150 K": 0.644, "200 K": 0.773, "250 K": 0.861, "300 K": 0.92, "400 K": 0.992, "500 K": 1.03, "600 K": 1.05}}, "dielectric_response": {"method": "Perturbation theory in r²SCAN+rVV10 by our DFT code, on a shifted 2×2×2 mesh, with the ions' part from the harmonic modes at Γ. One soft mode can dominate that part in a cell.", "known_error": "These weren't themselves checked against measurements. In 356 oxide cells both constants were a median 2% above those of a method in VASP, whose static constant erred by about 25% against measured oxides. That one was 1.6 to 1.8 times too high for five of nine films with much La or Zr, and only 0.4 to 0.6 of the four highest measured constants, those of Nb₂O₅, SrTa₂O₆, LaLuO₃ and a bismuth borate.", "electronic_dielectric_constant": 4.35, "static_dielectric_constant": 23.3, "mean_born_charges_e": {"Lu": 3.78, "O": -2.5, "Ti": 4.55, "Y": 3.84, "Zr": 4.96}}, "notes_on_the_results": {"remarks": ["1 of the 6 melts showed Bragg peaks at first, and ended amorphous only when cooled again, faster."]}, "run_times": ["r²SCAN+rVV10 relaxation, perturbation theory with a field and Allen–Feldman sums in our DFT code (102 atoms): 674 s on 16 vCPUs (AMD EPYC)."]}